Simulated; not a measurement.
{"material": "amorphous SiO₂/largely crystalline HfO₂ with an oxide layer of 75% Ca and 25% Sn", "family": "dipole layers between amorphous silica and largely crystalline hafnia", "design": {"dopant": "Sn", "codopant": "Ca", "share": 75}, "added_cations_1e14_per_cm2": {"Ca": 5.44, "Sn": 1.81}, "method": "Learned potentials made this structure. NEP89 quenched the two films, and PET-MAD relaxed them, and then, with every mass set to 25 u, melted the middle of the stack at 5000 K, held it at 3200 K for 4.5 ps, cooled it to 1400 K in 9 ps and then to 100 K, and relaxed it. r²SCAN at 500 eV (PAW, Γ point, dipole correction) then relaxed it for up to 12 steps, towards 0.12 eV/Å. Atoms tagged 0 stayed where the potentials put them, and those tagged 2 moved as one body. The undoped stacks' and crystalline oxides' values were calculated beforehand in the DFT code, with the same PAW files. A threshold shift is the vacuum step of a blank, which is the same stack with a layer of HfO₂, less this stack's.", "check_against_measurements": "This method missed its check: for six elements, differences between mean shifts were 0.32 V off, where 0.25 was allowed and predicting no change gives 0.44. That supports a large change's direction, and not its size. The other quantities are unchecked. No measured shift was compared for Ca. No measured shift was compared for Sn.", "limits": "There is no silicon channel, gate metal or fixed charge, and the layer was put at the interface by hand. The potentials have no explicit long-range electrostatics. PET-MAD's energies favour large dipoles more than r²SCAN's do, so it probably exaggerates differences between layers. The slab's free faces can set its gap. The melt's height is fixed by an assumed volume for each oxide, which the added thickness mostly repeats.", "note": "This is one small glass. Its step scatters from glass to glass by 0.6 to 1.2 V, depending on the layer, so only the mean of many is a prediction. A state's shares are as the DFT code divides it among the atoms, and another division would give other shares.", "zero_of_the_shifts": "The blank only adds HfO₂ to HfO₂, which should shift nothing, yet its vacuum step lies 0.26 ± 0.05 V from that of the stack with no layer, for an unknown cause. So the zero of these shifts is unsure by about that much, and those from the blank were mostly more negative than the measured ones.", "threshold_shift_of_all_cells_V": {"mean": -0.666, "standard_error": 0.08, "cells": 123, "mean_from_the_stack_with_no_layer": -0.394}, "r2SCAN": {"vacuum_step_hafnia_less_silica_eV": -1.079, "slab_gap_eV": 3.39, "highest_filled_state_shares": {"Si": 0.01, "O": 0.95, "Hf": 0.04, "Ca": 0.0, "Sn": 0.0}, "lowest_empty_state_shares": {"Si": 0.04, "O": 0.56, "Hf": 0.09, "Ca": 0.04, "Sn": 0.28}, "threshold_shift_V": -0.188, "largest_force_left_eV_per_angstrom": 0.392, "dopants": {"Ca": {"effective_coordination_number": 4.87, "oxygen_bond_angstrom": 2.325, "share_of_its_oxygens_on_Si": 0.75, "share_of_its_oxygens_on_Hf": 0.33}, "Sn": {"effective_coordination_number": 5.73, "oxygen_bond_angstrom": 2.089, "share_of_its_oxygens_on_Si": 0.45, "share_of_its_oxygens_on_Hf": 0.73}}, "Si_O_Si_bridges": 38, "oxygens_on_one_Si": 21, "O_O_bonds": 0}, "structure_from_the_learned_potentials": {"cell_angstrom": [10.5, 10.5, 29.0], "elements": "Si O Si O O O O O O Si O O Si O O O Si O O O Si O O O Si O O O O O Si O Si Si Si Si Si Si O O O O O Si Si O O O Si O O Si O Si Si O O Si O Si O O O O Si O O O O O Si O O O O Hf O O O O Hf O O Hf O Hf Hf O O O O O Hf O Hf O Hf O Hf Hf Hf O Hf O Hf O Hf O Hf O O Hf O O Hf O Hf O O O O O O Hf Hf Hf Hf O O O O Hf O O O O O O O O O Hf O O Ca O O Ca O O O Ca O O Sn O Ca Sn O Ca O Ca", "tags": "110101100111101110000000111110101111000111001001001010011001101110010001122221121222121211112112111212122211222112112211121112211222222211112212111111111111111111", "positions_angstrom": [[2.766, 1.754, 13.84], [2.643, 0.226, 14.478], [9.562, 9.841, 6.658], [7.601, 7.857, 13.373], [8.583, 8.67, 6.049], [8.369, 1.558, 13.065], [4.865, 9.364, 12.22], [3.155, 3.699, 8.213], [9.185, 4.072, 5.953], [3.925, 7.13, 10.717], [0.596, 5.671, 16.086], [10.41, 1.306, 11.613], [6.836, 8.123, 9.848], [2.905, 9.26, 7.945], [4.145, 0.157, 9.956], [6.232, 3.517, 10.294], [2.904, 9.733, 9.498], [1.441, 1.63, 7.648], [7.373, 2.01, 6.132], [2.531, 6.176, 7.663], [7.741, 3.559, 6.584], [5.068, 5.57, 7.942], [2.299, 7.861, 5.722], [6.284, 1.317, 8.404], [3.633, 5.854, 13.316], [1.519, 2.714, 9.975], [10.078, 7.386, 12.473], [1.945, 8.841, 18.128], [8.794, 9.766, 11.794], [8.574, 0.166, 7.674], [9.336, 10.011, 19.026], [7.752, 3.458, 8.239], [5.335, 10.36, 11.1], [7.069, 2.459, 9.397], [5.318, 10.132, 16.682], [8.806, 0.935, 11.66], [7.122, 0.737, 7.147], [2.515, 6.272, 6.045], [0.587, 4.054, 7.668], [5.822, 1.25, 11.685], [5.872, 10.329, 15.235], [3.501, 5.666, 10.062], [2.121, 0.061, 5.744], [1.067, 1.28, 6.079], [7.796, 7.261, 14.901], [4.037, 5.784, 5.568], [10.129, 0.573, 5.745], [1.598, 0.036, 10.048], [3.575, 5.255, 8.497], [0.416, 9.106, 7.169], [3.876, 9.341, 16.537], [7.108, 8.424, 6.748], [7.334, 5.706, 15.039], [5.492, 5.781, 6.382], [1.964, 9.177, 6.619], [7.971, 7.449, 10.844], [6.508, 9.634, 10.175], [1.657, 3.068, 8.385], [7.347, 8.009, 8.308], [1.348, 1.376, 10.936], [5.532, 7.171, 10.284], [6.373, 9.893, 6.589], [2.981, 8.27, 10.165], [9.743, 4.497, 14.191], [8.697, 8.188, 12.169], [0.985, 2.749, 5.37], [1.237, 5.369, 5.497], [8.19, 1.638, 10.305], [6.233, 7.219, 6.116], [6.572, 4.59, 6.056], [0.334, 4.105, 6.067], [4.014, 9.379, 19.645], [7.79, 9.52, 19.474], [2.302, 8.1, 21.809], [0.539, 3.166, 23.624], [4.051, 6.986, 22.096], [5.796, 5.579, 21.61], [5.878, 9.148, 17.918], [7.653, 4.18, 19.503], [7.555, 0.359, 23.561], [5.841, 0.031, 19.588], [4.046, 3.17, 23.623], [0.545, 0.357, 23.567], [4.044, 1.735, 22.098], [1.004, 1.584, 19.918], [0.55, 6.983, 22.103], [9.434, 5.245, 19.485], [7.542, 3.169, 23.62], [0.607, 4.108, 19.684], [4.024, 4.158, 19.726], [8.984, 6.245, 17.684], [1.747, 2.761, 14.542], [9.293, 4.319, 23.198], [9.216, 1.071, 18.464], [5.831, 5.206, 19.472], [2.289, 0.323, 21.613], [0.623, 2.358, 18.181], [7.58, 6.709, 19.915], [7.687, 2.641, 18.144], [2.292, 4.318, 23.198], [0.539, 7.406, 17.327], [5.794, 2.85, 21.803], [8.884, 4.826, 15.98], [4.043, 5.61, 23.564], [0.54, 1.732, 22.095], [4.057, 8.418, 23.624], [7.552, 7.815, 18.118], [0.528, 6.651, 19.581], [5.796, 4.32, 23.192], [7.55, 8.419, 23.622], [5.801, 8.103, 21.801], [3.947, 7.861, 18.284], [0.198, 9.685, 19.815], [9.294, 5.579, 21.617], [2.266, 5.245, 19.466], [2.359, 3.583, 17.816], [9.304, 9.571, 23.193], [9.304, 8.1, 21.809], [5.699, 6.611, 18.061], [4.151, 1.41, 20.008], [5.394, 0.998, 17.634], [0.555, 8.416, 23.63], [4.669, 4.84, 12.592], [4.052, 2.566, 18.424], [2.104, 10.321, 19.616], [7.546, 1.735, 22.092], [5.803, 9.568, 23.193], [9.524, 3.699, 17.841], [1.194, 8.446, 15.722], [5.798, 0.326, 21.61], [7.542, 5.611, 23.57], [7.55, 6.986, 22.097], [4.047, 0.359, 23.566], [2.292, 2.847, 21.812], [9.299, 0.326, 21.606], [2.287, 5.574, 21.614], [2.536, 6.387, 17.763], [9.407, 7.175, 15.179], [3.937, 6.702, 19.975], [4.253, 2.317, 13.814], [0.544, 5.608, 23.574], [2.302, 9.568, 23.198], [7.044, 1.607, 19.808], [9.293, 2.853, 21.804], [4.181, 8.791, 14.148], [2.016, 5.429, 13.415], [9.452, 8.814, 17.827], [4.323, 2.876, 11.477], [2.414, 1.595, 12.155], [2.555, 0.974, 17.914], [3.636, 7.132, 12.294], [6.592, 5.329, 11.544], [0.461, 1.158, 16.449], [5.764, 3.588, 17.983], [1.895, 10.231, 16.312], [3.978, 6.396, 14.777], [10.058, 2.197, 14.47], [0.281, 6.235, 14.013], [7.199, 8.082, 16.115], [6.325, 1.56, 13.956], [7.964, 3.002, 16.064], [2.608, 4.724, 15.793]]}, "structure_after_r2SCAN": {"cell_angstrom": [10.5, 10.5, 29.0], "elements": "Si O Si O O O O O O Si O O Si O O O Si O O O Si O O O Si O O O O O Si O Si Si Si Si Si Si O O O O O Si Si O O O Si O O Si O Si Si O O Si O Si O O O O Si O O O O O Si O O O O Hf O O O O Hf O O Hf O Hf Hf O O O O O Hf O Hf O Hf O Hf Hf Hf O Hf O Hf O Hf O Hf O O Hf O O Hf O Hf O O O O O O Hf Hf Hf Hf O O O O Hf O O O O O O O O O Hf O O Ca O O Ca O O O Ca O O Sn O Ca Sn O Ca O Ca", "tags": "110101100111101110000000111110101111000111001001001010011001101110010001122221121222121211112112111212122211222112112211121112211222222211112212111111111111111111", "positions_angstrom": [[2.635, 1.446, 13.768], [2.393, -0.16, 14.147], [9.562, 9.841, 6.658], [7.672, 8.089, 13.196], [8.583, 8.67, 6.049], [8.195, 1.185, 12.908], [4.585, 8.828, 11.743], [3.155, 3.699, 8.213], [9.185, 4.072, 5.953], [3.938, 7.238, 10.77], [0.2, 5.176, 15.871], [10.348, 1.344, 11.614], [6.825, 8.005, 9.828], [2.905, 9.26, 7.945], [4.053, 0.082, 9.887], [6.215, 3.342, 10.359], [2.776, 9.657, 9.495], [1.441, 1.63, 7.648], [7.373, 2.01, 6.132], [2.531, 6.176, 7.663], [7.741, 3.559, 6.584], [5.068, 5.57, 7.942], [2.299, 7.861, 5.722], [6.284, 1.317, 8.404], [3.442, 5.524, 13.222], [1.499, 2.694, 9.967], [10.08, 7.24, 12.367], [1.47, 8.402, 17.559], [9.014, 9.628, 11.444], [8.574, 0.166, 7.674], [8.913, 9.529, 18.577], [7.752, 3.458, 8.239], [5.205, 10.116, 10.991], [7.083, 2.432, 9.365], [4.957, 9.657, 16.273], [8.785, 0.762, 11.501], [7.122, 0.737, 7.147], [2.515, 6.272, 6.045], [0.587, 4.054, 7.668], [5.572, 0.894, 11.838], [5.577, 9.862, 14.855], [3.514, 5.729, 10.031], [2.121, 0.061, 5.744], [1.067, 1.28, 6.079], [7.578, 7.033, 14.447], [4.037, 5.784, 5.568], [10.129, 0.573, 5.745], [1.48, 0.006, 9.998], [3.575, 5.255, 8.497], [0.416, 9.106, 7.169], [3.517, 8.869, 16.123], [7.108, 8.424, 6.748], [7.169, 5.51, 14.007], [5.492, 5.781, 6.382], [1.964, 9.177, 6.619], [7.989, 7.318, 10.755], [6.507, 9.535, 10.177], [1.657, 3.068, 8.385], [7.347, 8.009, 8.308], [1.279, 1.345, 10.889], [5.536, 7.066, 10.23], [6.373, 9.893, 6.589], [2.79, 8.192, 10.15], [9.58, 4.225, 13.836], [8.782, 8.112, 11.973], [0.985, 2.749, 5.37], [1.237, 5.369, 5.497], [8.184, 1.542, 10.207], [6.233, 7.219, 6.116], [6.572, 4.59, 6.056], [0.334, 4.105, 6.067], [3.573, 8.847, 19.137], [7.39, 9.024, 19.06], [1.871, 7.58, 21.339], [0.108, 2.646, 23.154], [3.62, 6.466, 21.626], [5.366, 5.06, 21.14], [5.507, 8.668, 17.492], [7.243, 3.669, 19.056], [7.124, -0.16, 23.091], [5.429, -0.466, 19.141], [3.616, 2.65, 23.153], [0.114, -0.163, 23.097], [3.614, 1.215, 21.628], [0.591, 1.087, 19.426], [0.12, 6.463, 21.633], [9.014, 4.704, 19.031], [7.112, 2.649, 23.15], [0.167, 3.615, 19.283], [3.61, 3.623, 19.304], [8.506, 5.734, 17.27], [1.559, 2.38, 14.484], [8.862, 3.799, 22.728], [8.789, 0.58, 17.989], [5.395, 4.702, 19.026], [1.858, -0.197, 21.143], [0.203, 1.819, 17.679], [7.123, 6.195, 19.471], [7.269, 2.197, 17.673], [1.862, 3.798, 22.728], [0.069, 6.9, 16.995], [5.364, 2.331, 21.333], [8.526, 4.492, 15.457], [3.612, 5.09, 23.094], [0.11, 1.213, 21.626], [3.626, 7.898, 23.154], [7.137, 7.313, 17.706], [0.086, 6.162, 19.053], [5.365, 3.8, 22.722], [7.12, 7.899, 23.152], [5.37, 7.583, 21.331], [3.575, 7.316, 17.791], [-0.204, 9.193, 19.335], [8.863, 5.059, 21.147], [1.859, 4.699, 19.023], [1.924, 3.099, 17.455], [8.873, 9.051, 22.724], [8.874, 7.581, 21.339], [5.288, 6.11, 17.609], [3.702, 0.88, 19.538], [4.991, 0.522, 17.201], [0.125, 7.896, 23.16], [4.49, 4.518, 12.532], [3.629, 2.06, 17.966], [1.7, 9.841, 19.136], [7.115, 1.215, 21.622], [5.373, 9.048, 22.723], [9.14, 3.186, 17.334], [0.948, 7.76, 15.16], [5.367, -0.194, 21.14], [7.111, 5.092, 23.1], [7.12, 6.466, 21.627], [3.617, -0.16, 23.096], [1.861, 2.327, 21.342], [8.868, -0.194, 21.136], [1.856, 5.055, 21.144], [2.158, 5.901, 17.372], [9.093, 6.752, 15.004], [3.556, 6.169, 19.514], [4.098, 2.006, 13.988], [0.114, 5.088, 23.105], [1.871, 9.048, 22.728], [6.613, 1.114, 19.322], [8.862, 2.333, 21.334], [3.974, 8.436, 13.842], [1.83, 5.091, 13.282], [9.01, 8.339, 17.367], [4.275, 2.648, 11.357], [2.384, 1.469, 12.076], [2.137, 0.492, 17.428], [3.468, 6.849, 12.282], [6.498, 5.161, 11.711], [0.038, 0.545, 15.976], [5.336, 3.109, 17.549], [1.508, 9.666, 15.846], [3.752, 6.043, 14.703], [9.942, 1.901, 14.081], [0.194, 6.077, 13.884], [6.756, 7.493, 15.711], [6.226, 1.342, 13.983], [7.443, 2.742, 15.584], [2.321, 4.317, 15.537]]}, "run_times": ["melt and quench of 2 cells with the learned potential PET-MAD, 64 runs (162 atoms): 1,901 to 6,134 s each on 4 vCPUs (AMD EPYC, Intel Xeon).", "r²SCAN relaxation, 128 runs (162 atoms): 123 to 1,045 s each on 16 vCPUs (AMD EPYC, Intel Xeon).", "HSE06 single point, 4 runs (162 atoms): 644 to 1,051 s each on 16 vCPUs (Intel Xeon)."]}